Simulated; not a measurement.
{"formula": "Ag3AuSe3", "space_group": "P-1", "property": "Bader charges", "method": {"name": "r²SCAN, with Bader's analysis of the density", "program": "our DFT code", "known_error": "In our tests on over 100 crystals, our DFT code's and VASP's mean charges of an element differed by 0.01 e in the median, and by about 0.3 e at most, in perchlorates, where our DFT code's match a calculation with all the electrons."}, "notes": ["Sites are numbered by element in the order of the structure's list, and are given only where an element's atoms differ by 0.05 e or more.", "A Bader charge is not an oxidation state: in a salt it's usually smaller, and in an alloy it also counts how the atoms share the space.", "Our own script averages the atoms' charges, and gives any maximum of the density on a bond between two like atoms of a non-metal or metalloid to those atoms.", "Electrons between the atoms, as in an electride, count as an atom's unless the density has a maximum there.", "The values leave out spin–orbit coupling."], "structure": {"cell": {"a": 4.626, "b": 7.144, "c": 10.171, "alpha": 85.44, "beta": 78.77, "gamma": 74.7}, "sites": [["Ag", "2i", 0.2246, 0.2262, 0.4895], ["Ag", "2i", 0.2262, 0.4992, 0.7737], ["Ag", "2i", 0.2582, 0.6448, 0.0729], ["Au", "2i", 0.3032, 0.0755, 0.8447], ["Se", "2i", 0.2085, 0.5458, 0.3527], ["Se", "2i", 0.2519, 0.9258, 0.6458], ["Se", "2i", 0.2638, 0.2351, 0.0568]], "relaxed_in": "r²SCAN", "starting_structure": "a calculated one from the Alexandria database"}, "values": {"mean_charges_e": {"Ag": 0.36, "Au": 0.01, "Se": -0.36}, "charges_of_unlike_sites_e": {"Ag1": 0.42, "Ag2": 0.35, "Ag3": 0.31, "Se1": -0.43, "Se2": -0.31, "Se3": -0.35}, "mean_basin_volumes_Å3": {"Ag": 19.3, "Au": 24.7, "Se": 25.5}}, "ground_state": {"method": "r²SCAN", "program": "our DFT code", "energy_above_hull_meV_per_atom": 93, "magnetic_order": "none"}, "run_times": {"this_property": ["Our DFT code, r²SCAN single point with Bader charges (14 atoms, 336 k-points): 52 s on 16 vCPUs (Intel Xeon)."]}}